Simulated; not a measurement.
{"formula": "La3Au2O", "space_group": "C2/c", "property": "Mössbauer parameters", "of": {"nucleus": "197Au"}, "method": {"name": "r²SCAN", "program": "dft", "known_error": "Those of linear gold(I) were 11 to 38% too small, and those of square-planar gold(III) up to 1.9 mm/s off, most of all where the measured one is near zero."}, "notes": ["Spin–orbit coupling is left out, which can move the gradients at and beside Au. In our tests it moved some heavy elements' by next to nothing, and Bi's in Bi₂Se₃ by over half.", "Where the asymmetry is near 1, the signs and Vzz's axis say little.", "The line was fitted to shifts from −1.47 to +2.45 mm/s, so one outside that range may be further off."], "values": {"sites": {"Au": {"isomer_shift_mm_per_s": null, "quadrupole_splitting_mm_per_s": 2.14, "Vzz_1e21_V_per_m2": 18.2, "asymmetry": 0.83, "Vzz_axis": "at 58° to its shortest bond (to La)"}}}, "structure": {"cell": {"a": 11.885, "b": 7.342, "c": 7.445, "beta": 106.01}, "sites": [["La", "4e", 0, 0.0929, 0.25], ["La", "8f", 0.139, 0.4351, 0.9773], ["Au", "8f", 0.1735, 0.1762, 0.6449], ["O", "4e", 0, 0.4133, 0.25]], "relaxed_in": "r²SCAN", "starting_structure": "a calculated one from the Alexandria database"}, "ground_state": {"method": "r²SCAN", "program": "dft", "energy_above_hull_meV_per_atom": 93, "magnetic_order": "none"}, "notes_on_the_results": {"notes": ["The parameters are for atoms at rest. Velocities are for the γ ray of 77.3 keV. The splitting has the sign of eQVzz, for the ground level's tabulated quadrupole moment Q of +547 mb (Stone, IAEA, INDC(NDS)-0833, 2021).", "At Au the isomer shift comes out as +7.54 mm/s.", "By Löwdin's projections in the DFT code, Au's d orbitals hold 9.58 electrons, and dxy + dx²−y² − (dxz + dyz)/2 − dz² is 0.00, with z along the axis of Vzz. These counts move charge from anions to cations, so they compare only between sites with like neighbours, and to about 0.03 electron. A positive imbalance makes Vzz more positive, but uneven p orbitals, which aren't counted, often outweigh it.", "The isomer shift is against a source in Pt, from the density at the nucleus by a straight line that is fitted to the measured shifts of 12 sites. It misses those by nearly a fifth of their range, so the shift isn't given as a value."]}, "run_times": {"this_property": ["r²SCAN single point with electric field gradients (12 atoms, 576 k-points): 91 s on 4 vCPUs (Intel Xeon).", "r²SCAN single point with electric field gradients on a coarser k-mesh as a check (12 atoms, 294 k-points): 46 s on 4 vCPUs (Intel Xeon).", "r²SCAN single point (12 atoms, 294 k-points): 24 s on 16 vCPUs (AMD EPYC).", "Together these used 16 vCPU-minutes."]}}